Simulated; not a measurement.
{"formula": "Sc12MgCo5", "space_group": "Immm", "property": "altermagnetism and spin splitting", "method": {"name": "r²SCAN", "program": "dft", "known_error": "Its classing of a given order agreed with a second analysis for all 137 antiferromagnets in our tests, so it is as sure as the calculated order and structure."}, "notes": ["The remaining notes are on the crystal's structure and ground state.", "r²SCAN puts the magnetic metals Cr, Fe and Co too low in energy beside many of their compounds, so one that has been made can seem unstable, most of all where that element is among its competing phases.", "r²SCAN can give a metal moments that are too large, or that the real one lacks, and can choose the wrong order."], "caution": "The crystal's structure or ground state is in some doubt; see the notes after the results.", "values": {"is_altermagnet": false, "largest_spin_moment_within_a_sphere_μB": 1.33}, "structure": {"cell": {"a": 8.739, "b": 8.708, "c": 9.345}, "sites": [["Sc", "8l", 0, 0.3035, 0.188], ["Sc", "8m", 0.1973, 0, 0.2822], ["Sc", "8n", 0.3168, 0.2198, 0], ["Mg", "2a", 0, 0, 0], ["Co", "2c", 0.5, 0.5, 0], ["Co", "4f", 0.1299, 0.5, 0], ["Co", "4j", 0.5, 0, 0.1162]], "relaxed_in": "r²SCAN", "starting_structure": "a calculated one from the Alexandria database"}, "ground_state": {"method": "r²SCAN", "program": "dft", "energy_above_hull_meV_per_atom": 48, "magnetic_order": "antiferromagnetic", "kind_of_order_is_decided_in_this_method": false}, "notes_on_the_results": {"notes": ["In the calculated order, spins are parallel out to 3.76 Å, and opposed in all of the Co1–Co3 pairs at 4.49 Å and in none of the Co1–Co2 pairs at 5.50 Å. An element's sites are numbered as they come in the structure. The real crystal's pattern can be another.", "It isn't an altermagnet, since a translation takes one spin's atoms to the other's, which makes the two spins' bands the same at every k-point. None of the orders that were searched is one.", "The remaining notes are on the crystal's structure and ground state.", "The magnetic order is undecided, since the lowest states are too close to rank with confidence."]}}